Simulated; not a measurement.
{"formula": "Cu2F5", "space_group": "C2/c", "property": "relaxed structure and formation energy", "method": {"name": "r²SCAN", "program": "dft", "known_error": "On oxides and halides in our tests, it missed measured formation enthalpies by 0.07 eV per atom and volumes by 1% on average. Its competing phases and elements may have used any of our builds. Put on one zero, their energies agreed within 0.13 meV per atom in nine of ten, but about one magnetic run in fifty ended in another state."}, "notes": ["The hull is built from a list of measured and predicted phases of these elements, in the same method. Most of those were relaxed by a learned potential and then loosely by DFT, which in a few left the potential's cell as it was.", "In our tests the cohesive energies of 22 transition metals missed by 0.4 eV per atom on average, and a compound carries its elements' errors in proportion.", "A label such as F1 counts that element's sites, in the structure's order.", "The formation energy is relative to fcc Cu and F₂ molecules.", "r²SCAN can choose the wrong magnetic order, or give one to a crystal that really has none."], "caution": "Some of these results are doubtful; see the notes after them.", "values": {"formation_energy_eV_per_atom": -1.729, "energy_above_hull_meV_per_atom": 6, "cohesive_energy_eV_per_atom": 3.47, "band_gap_eV": 0.4, "gap_is_direct": true, "least_direct_gap_eV": 0.4, "density_g_per_cm3": 4.76, "volume_Å3_per_atom": 11.08, "magnetic_order": "antiferromagnetic", "kind_of_order_is_decided_in_this_method": true, "net_moment_μB_per_formula_unit": 0.0, "dimensions_of_bonding": 3, "is_polar": false, "nearest_neighbours_Å": {"Cu–F": 1.86}, "neighbours": {"Cu": "6 F (5 at 1.86 to 1.94 and 1 at 2.20 Å) [CuF₆ octahedron, uneven bonds, angles 80 to 98°]", "F1": "2 Cu at 1.91 Å (141° apart)", "F2": "2 Cu at 1.86 and 1.89 Å (142° apart)", "F3": "3 Cu (1 at 1.93, 1 at 1.94 and 1 at 2.20 Å, the nearest two 129° apart)"}, "shortest_distances_of_other_pairs_Å": {"Cu–Cu": 3.18}, "lowest_mixture_of_other_formulas": [{"formula": "CuF3", "space_group": "R-3c", "share_of_atoms": 0.571, "formation_energy_eV_per_atom": -1.662, "structure_is_from": "our own calculations"}, {"formula": "CuF2", "space_group": "P2_1/c", "share_of_atoms": 0.429, "formation_energy_eV_per_atom": -1.833, "structure_is_from": "the Materials Project"}], "energy_above_that_mixture_meV_per_atom": 6}, "structure": {"cell": {"a": 12.919, "b": 4.704, "c": 5.239, "beta": 103.03}, "sites": [["Cu", "8f", 0.1415, 0.247, 0.2843], ["F", "4e", 0, 0.1116, 0.25], ["F", "8f", 0.1089, 0.4272, 0.9606], ["F", "8f", 0.1974, 0.0714, 0.6209]], "relaxed_in": "r²SCAN", "before_relaxation": {"source": "a calculated one from the Open Quantum Materials Database", "space_group": "C2/c", "cell": {"a": 12.334, "b": 4.614, "c": 5.291, "beta": 103.51}, "sites": [["Cu", "8f", 0.1401, 0.2466, 0.2833], ["F", "4e", 0, 0.0677, 0.25], ["F", "8f", 0.1007, 0.4295, 0.9578], ["F", "8f", 0.2043, 0.0781, 0.6362]]}}, "notes_on_the_results": {"notes": ["DFT reaches this structure both by itself and after a learned potential has taken the relaxation's first steps. No distortion of lower symmetry was looked for, except any that an order of spins or orbitals brings, so the crystal may be unstable against one.", "Through its 6 F, Cu shares an edge with 1 Cu, and corners with 7 Cu (Cu–F–Cu 129 to 142°).", "Another structure of this formula, one built by analogy with a form of Ag₂F₅, in space group P-1, lies 11 meV per atom above the crystal.", "The band gap is direct, at the zone-boundary point k = (0, 0, 0.5). The valence bands are as high at a point near k = (0.1, 0.01, 0.31), to within 0.01 eV. Here k is in the reciprocal axes of the conventional cell.", "Without a U, the gap in r²SCAN of a compound with moments on an open d shell can be several times too narrow."]}, "run_times": {"relaxation_and_ground_state": ["The learned potential PET-MAD, first guess at the structure, which DFT may not use (14 atoms): 14 s on 4 vCPUs (AMD EPYC).", "r²SCAN single point, 3 runs (14 atoms): from 11 s (60 k-points, spin-polarised) to 14 s (200 k-points, light settings) on 4 vCPUs (AMD EPYC), summing to 37 s.", "r²SCAN single point, 26 runs (spin-polarised): from 6 s (14 atoms, 200 k-points, light settings) to 32 s (56 atoms, 60 k-points, light settings) on 16 vCPUs (AMD EPYC), summing to 4.7 min.", "r²SCAN relaxation, 7 runs (spin-polarised): from 9 s (14 atoms, 100 k-points, 5 steps) to 1.9 min (56 atoms, 64 k-points, 8 steps) on 16 vCPUs (AMD EPYC), summing to 6.7 min.", "r²SCAN single point with band energies, 2 runs (14 atoms, 240 k-points, spin-polarised): 16 s (bands at 33 k-points) and 23 s (bands at 237 k-points) on 16 vCPUs (AMD EPYC).", "Together these used 3.3 vCPU-hours."]}}